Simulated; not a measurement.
{"formula": "Cs3NpCl8", "space_group": "Cc", "property": "magnetic ground state among collinear orders", "method": {"name": "r²SCAN+U (U = 1 eV on Np)", "program": "dft", "known_error": "Our tests don't give its error for the magnetic order of a compound of Np or Pu, and it can choose the wrong order, or give one to a crystal that really has none."}, "notes": ["The moments are spins alone, and a site's is that within a sphere whose radius is about 0.4 of its atom's shortest bond.", "A label such as Cl5 counts that element's sites, in the structure's order.", "The values with spin–orbit coupling rest on a further run, with no atom moved and the spins started along c. All the others leave it out. A small change in an actinide's spin doesn't show that the coupling matters little.", "The moments on neptunium are the spins alone, without the orbital moment, which opposes the spin and is usually as large or larger. The real moments on neptunium, and their order, may be quite different, or they may vanish."], "caution": "Some of these results are doubtful; see the notes after them.", "structure": {"cell": {"a": 10.349, "b": 17.962, "c": 8.93, "beta": 92.23}, "sites": [["Cs", "4a", 0, 0.0763, 0], ["Cs", "4a", 0.0388, 0.4227, 0.4742], ["Cs", "4a", 0.2682, 0.3472, 0.9853], ["Np", "4a", 0.2732, 0.1664, 0.558], ["Cl", "4a", 0.0636, 0.2399, 0.6307], ["Cl", "4a", 0.0969, 0.1055, 0.3853], ["Cl", "4a", 0.2562, 0.1678, 0.8688], ["Cl", "4a", 0.272, 0.4994, 0.2358], ["Cl", "4a", 0.28, 0.2818, 0.3861], ["Cl", "4a", 0.2951, 0.0306, 0.6512], ["Cl", "4a", 0.4351, 0.1138, 0.3698], ["Cl", "4a", 0.4836, 0.2253, 0.6662]], "relaxed_in": "r²SCAN+U (U = 1 eV on Np)", "starting_structure": "a calculated one from the Alexandria database"}, "values": {"magnetic_order": "ferromagnetic", "kind_of_order_is_decided_in_this_method": false, "net_moment_μB_per_formula_unit": 2.0, "magnetisation_T": 0.056, "site_moments_μB": {"Np": 2.25, "Cl5": -0.08, "Cl7": -0.05, "Cl2": -0.07, "Cl6": -0.08, "Cl1": -0.03, "Cl8": -0.08}, "with_spin_orbit": {"sizes_of_spin_moments_μB": {"Np": 2.05}, "net_spin_moment_μB_per_formula_unit": 1.88}, "without_it_on_the_same_k_points": {"sizes_of_spin_moments_μB": {"Np": 2.25}, "net_spin_moment_μB_per_formula_unit": 2.0}, "list_of_orders": [{"order": "spins opposed in all of the Np–Np pairs at 7.34 Å and half at 7.46 Å", "energy_meV_per_magnetic_atom": -0.1}, {"order": "spins opposed in none of the Np–Np pairs at 7.34 Å and all at 7.46 Å", "energy_meV_per_magnetic_atom": -0.1}, {"order": "parallel spins", "energy_meV_per_magnetic_atom": 0}, {"order": "spins opposed in half of the Np–Np pairs at 7.34 Å and all at 7.46 Å", "energy_meV_per_magnetic_atom": 0.3}]}, "ground_state": {"method": "r²SCAN+U", "program": "dft", "energy_above_hull_meV_per_atom": 107}, "notes_on_the_results": {"notes": ["By their coarse meshes of k-points, the list's energies can be several meV off.", "The crystal's relaxation began in space group P6_3mc with 24 atoms in the primitive cell, and didn't keep that symmetry.", "The magnetic order is undecided, since the lowest states are too close to rank with confidence. One of them has opposed spins and no net moment, and the values are for another. The spins lie 7.3 Å or more apart and hardly couple, so they would be paramagnetic at all but the lowest temperatures.", "No state is clearly lower than this one, of those found from ten collinear starts. The list's distances and energies, per Np, are from rougher runs with fewer k-points, on the structure relaxed from parallel spins. With the full k-points, and relaxed only where that promised a gain, the best other state lies 0.1 meV per Np lower. That is so slight that parallel spins are shown by convention. In the rougher runs, an opposed order at −0.1 meV per Np has a gap in r²SCAN+U that is 0.05 eV wider than parallel spins'. The list leaves out further states, from +0.3 up.", "The electrons with a U may settle in several states, and this is the lowest that a search found in this cell. The orbitals with a U have less symmetry than the starting structure, and the atoms were free to follow. An order of f orbitals can distort a crystal far more here than it really does. A run that starts from free atoms' orbitals, with high parallel spins, ends instead in a metal. That lies 19 meV per atom above the lowest state that a search of the orbitals finds, with both on a starting guess that a learned potential had relaxed and DFT hadn't."]}}